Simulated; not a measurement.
{"formula": "ScAlTeO6", "space_group": "P-31c", "property": "band gap under pressure", "method": {"name": "r²SCAN, from cells of slightly less and more volume with the shape and atoms relaxed, at 0 K", "program": "dft", "known_error": "In our tests of r²SCAN on nine mostly stiff crystals without moments, the gap's dE/d ln V was on average 1.0 eV from the measured one and its dE/dP 7 meV per GPa, though a soft crystal's error per GPa can be many times that."}, "notes": ["The slopes leave out spin–orbit coupling, which can change them.", "The remaining notes are on the crystal's structure and ground state.", "The gap in r²SCAN is typically 20 to 30% too narrow, by our tests."], "values": {"gap_slope_with_pressure_meV_per_GPa": 27.0, "gap_slope_with_log_volume_eV": -4.8, "least_direct_gap_slope_with_log_volume_eV": -5.2, "hydrostatic_bulk_modulus_GPa": 178}, "structure": {"cell": {"a": 4.957, "c": 9.149}, "sites": [["Sc", "2b", 0, 0, 0], ["Al", "2c", "1/3", "2/3", 0.25], ["Te", "2d", "2/3", "1/3", 0.25], ["O", "12i", 0.0026, 0.355, 0.1361]], "relaxed_in": "r²SCAN", "starting_structure": "a calculated one from the Alexandria database"}, "ground_state": {"method": "r²SCAN", "program": "dft", "energy_above_hull_meV_per_atom": 24, "band_gap_eV": 4.0, "band_gap_with_spin_orbit_eV": 4.01, "magnetic_order": "none"}, "notes_on_the_results": {"notes": ["With 2% less and more volume (steps of 0.02 in ln V), and the shape and atoms relaxed, the pressure changes by +3.71 and −3.40 GPa, which is a bulk modulus of 178 GPa. Each 1% of volume changes a by 0.25% and c by 0.51%.", "The r²SCAN gap changes by +96 meV when squeezed and by −96 meV when stretched, so dE/d ln V is −4.80 eV and dE/dP is 27.0 meV per GPa.", "The least direct gap changes by +104 meV when squeezed and by −104 meV when stretched, so its dE/d ln V is −5.20 eV and its dE/dP is 29.3 meV per GPa."]}, "run_times": {"this_property": ["r²SCAN relaxation in a fixed cell, 5 runs (18 atoms, 256 k-points): from 8 s to 14 s (both of those: 2 steps) on 16 vCPUs (AMD EPYC), summing to 59 s.", "r²SCAN single point with band energies, 3 runs (18 atoms, 75 k-points, bands at 27 k-points): 9 to 11 s each on 4 vCPUs (AMD EPYC), summing to 29 s.", "Together these used 18 vCPU-minutes."]}}